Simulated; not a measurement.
{"material": "amorphous Dy₀.₈Si₀.₂O₁.₆ on InP", "family": "amorphous insulators on silicon, germanium and other cubic channels", "design": {"channel": "InP", "host": "Dy", "guest": "Si", "share": 0.2, "nitrogen": 0}, "what": "one periodic stack of amorphous Dy₀.₈Si₀.₂O₁.₆ and InP(001), with two interfaces", "formula": "Dy44In48O100P40Si11", "method": "A stack is periodic, with two abrupt interfaces on InP(001), and has no native oxide, interlayer, hydrogen or fixed charge. Both of the channel's faces end in In. The insulator has just enough extra anions to take the electrons of the faces' cut bonds. The insulator was melted and quenched between the faces by the learned potential PET-MAD, with every mass set to 25 u, under restraints that keep the channel whole, its back bonds free of anions, the anions apart and the film unpolarised. Then r²SCAN relaxed it for up to about eight steps at one k-point, with the channel's inner planes held, and lined up the two sides by the potentials at their atoms. The insulator's edges are medians over 6 cells of the glass alone, which PET-MAD quenched and r²SCAN relaxed. They are from PBE0 with 1/ε∞ of exact exchange, in one snapshot of PET-MAD's zero-point and 300 K vibrations. The channel's edges are HSE06's at r²SCAN's lattice, with the valence edge raised as spin–orbit coupling raises r²SCAN's. The code is our DFT code, but for the channel's lattice and spin–orbit shift and the glass's ε∞, which are VASP's.", "check_against_measurements": {"summary": "This method failed its check, against internal photoemission from one group on 12 channels and photoemission from seven groups on silicon. Between channels, a change in the insulator's conduction edge over the channel's valence edge was 0.68 eV off (root mean square), where 0.5 was allowed and predicting no change gives 0.70. A change of insulator was 0.69 eV off for electrons, against 0.64, and 0.87 for holes, against 0.92. Without silica, both were about twice as far off as predicting no change. Against internal photoemission, the conduction edges of insulators other than silica lay 0.5 eV too low on silicon, on average, and 0.5 eV too high on germanium. Barriers for holes were 0.7 eV too high on average, and Al₂O₃'s and HfO₂'s on silicon 0.9 to 2.3 eV too high. Nine of the alloy channels weren't compared, SiGe among them. The channel's gap, which the barrier for electrons subtracts, is unchecked, as are the density, the permittivity and the bonds.", "properties": {}}, "known_limit": "Where our DFT code holds a lanthanide's 4f shell in the core, it uses pslibrary's PAW files with an added f projector. That projector was set by agreement with VASP, so a repeat in VASP isn't wholly independent.", "caveats": ["The potential feels no long-range field, and it sets where the ions near the interface end up, and so the interface's dipole. Melting eight pairs again in r²SCAN moved their mean barriers by up to 0.7 eV, and the standard errors leave that out.", "A stack has a gap if r²SCAN gives it over 0.3 eV at its one k-point. The others are averaged in, and the mean is unsound if they are the majority.", "The learned potential treated Dy as Y. DFT has Dy with its 4f shell in the core, so the edges leave out any 4f levels.", "By our own rule, a cell is partly crystallised if its cations' strongest Bragg peak is over half a perfect crystal's. Glassy ones have 0.15 to 0.4 of it, and some lie between.", "The hybrid's gaps of these glasses can miss those of real films by about 2 eV either way. Silica's is 9.9 eV against a measured 8.9 (Afanas'ev and Stesmans, 2000)."], "this_stack": {"electron_barrier_ev": 2.593, "hole_barrier_ev": 2.199, "r2scan_gap_at_one_k_point_ev": 1.608}, "mean_of_all_stacks": {"electron_barrier_ev": 2.626, "hole_barrier_ev": 2.166, "percent_with_a_gap": 100.0}, "partly_crystallised": false, "strongest_bragg_peak_of_the_cations": 0.199, "mean_atom_of_the_channel_faces": {"bonds_to_insulator_anions": 2.375, "bonds_to_insulator_cations": 0.188, "bonds_along_the_face": 0.0, "share_with_under_four_bonds": 0.0}, "largest_force_left_ev_angstrom": 0.124, "quench_ps": 13.8, "structure_from_learned_potential": {"lattice_angstrom": [[11.81, 0.0, 0.0], [0.0, 11.81, 0.0], [0.0, 0.0, 32.946]], "sites_fractional": [["In", 0.9459, 0.9841, 0.457], ["In", 0.2882, 0.2863, 0.4559], ["In", 0.9792, 0.4694, 0.4566], ["In", 0.2306, 0.78, 0.4549], ["In", 0.4707, 0.9761, 0.4458], ["In", 0.77, 0.2383, 0.4512], ["In", 0.5042, 0.5082, 0.4476], ["In", 0.7504, 0.7488, 0.4403], ["P", 0.1314, 0.3771, 0.4097], ["P", 0.3722, 0.133, 0.4069], ["P", 0.1059, 0.8843, 0.4052], ["P", 0.3624, 0.6368, 0.4108], ["P", 0.6351, 0.3745, 0.4073], ["P", 0.8783, 0.1207, 0.4004], ["P", 0.6181, 0.8756, 0.4011], ["P", 0.8789, 0.608, 0.405], ["In", 0.0074, 0.2527, 0.36], ["In", 0.2439, 0.0, 0.361], ["In", 0.0004, 0.7467, 0.3602], ["In", 0.2486, 0.5041, 0.3613], ["In", 0.5035, 0.2518, 0.3608], ["In", 0.748, 0.0004, 0.3572], ["In", 0.4929, 0.7452, 0.359], ["In", 0.7493, 0.4965, 0.3585], ["P", 0.125, 0.125, 0.3137], ["P", 0.375, 0.375, 0.3137], ["P", 0.125, 0.625, 0.3137], ["P", 0.375, 0.875, 0.3137], ["P", 0.625, 0.125, 0.3137], ["P", 0.875, 0.375, 0.3137], ["P", 0.625, 0.625, 0.3137], ["P", 0.875, 0.875, 0.3137], ["In", 0.0, 0.0, 0.2688], ["In", 0.25, 0.25, 0.2688], ["In", 0.0, 0.5, 0.2688], ["In", 0.25, 0.75, 0.2688], ["In", 0.5, 0.0, 0.2688], ["In", 0.75, 0.25, 0.2688], ["In", 0.5, 0.5, 0.2688], ["In", 0.75, 0.75, 0.2688], ["P", 0.125, 0.375, 0.224], ["P", 0.375, 0.125, 0.224], ["P", 0.125, 0.875, 0.224], ["P", 0.375, 0.625, 0.224], ["P", 0.625, 0.375, 0.224], ["P", 0.875, 0.125, 0.224], ["P", 0.625, 0.875, 0.224], ["P", 0.875, 0.625, 0.224], ["In", 0.0, 0.25, 0.1792], ["In", 0.25, 0.0, 0.1792], ["In", 0.0, 0.75, 0.1792], ["In", 0.25, 0.5, 0.1792], ["In", 0.5, 0.25, 0.1792], ["In", 0.75, 0.0, 0.1792], ["In", 0.5, 0.75, 0.1792], ["In", 0.75, 0.5, 0.1792], ["P", 0.125, 0.125, 0.1344], ["P", 0.375, 0.375, 0.1344], ["P", 0.125, 0.625, 0.1344], ["P", 0.375, 0.875, 0.1344], ["P", 0.625, 0.125, 0.1344], ["P", 0.875, 0.375, 0.1344], ["P", 0.625, 0.625, 0.1344], ["P", 0.875, 0.875, 0.1344], ["In", 0.0035, 0.9997, 0.0878], ["In", 0.244, 0.2569, 0.0904], ["In", 0.0052, 0.4956, 0.0891], ["In", 0.2539, 0.746, 0.0907], ["In", 0.5114, 0.9902, 0.0902], ["In", 0.7557, 0.2438, 0.0872], ["In", 0.5073, 0.4922, 0.0888], ["In", 0.7508, 0.7516, 0.0898], ["P", 0.1305, 0.3803, 0.0398], ["P", 0.3833, 0.1287, 0.054], ["P", 0.1496, 0.8858, 0.0479], ["P", 0.3735, 0.6155, 0.046], ["P", 0.6358, 0.3722, 0.0418], ["P", 0.8853, 0.1275, 0.0389], ["P", 0.6377, 0.8752, 0.0382], ["P", 0.8886, 0.6345, 0.046], ["In", 0.0336, 0.2407, 0.9912], ["In", 0.2808, 0.0267, 0.999], ["In", 0.031, 0.7554, 0.0069], ["In", 0.2614, 0.4993, 0.9917], ["In", 0.4894, 0.2374, 0.0017], ["In", 0.7995, 0.9736, 0.9925], ["In", 0.5144, 0.7233, 0.0048], ["In", 0.7603, 0.5212, 0.0022], ["O", 0.7644, 0.6655, 0.5353], ["Si", 0.6357, 0.6416, 0.521], ["O", 0.3362, 0.8637, 0.5692], ["O", 0.6594, 0.0651, 0.5581], ["Dy", 0.1885, 0.1363, 0.8413], ["Dy", 0.6021, 0.1205, 0.8179], ["Dy", 0.0844, 0.9662, 0.9353], ["O", 0.7772, 0.3703, 0.8843], ["Dy", 0.4398, 0.2013, 0.9066], ["Si", 0.3397, 0.0577, 0.6195], ["O", 0.5563, 0.7227, 0.5502], ["O", 0.8837, 0.8108, 0.8397], ["O", 0.4549, 0.7774, 0.9483], ["O", 0.3917, 0.8244, 0.7767], ["O", 0.1156, 0.7396, 0.7976], ["O", 0.1346, 0.796, 0.5089], ["O", 0.4795, 0.2057, 0.7719], ["O", 0.1202, 0.7775, 0.6591], ["O", 0.3796, 0.3576, 0.9717], ["Si", 0.583, 0.5711, 0.7841], ["O", 0.7076, 0.0137, 0.9387], ["O", 0.8761, 0.8632, 0.5694], ["Dy", 0.0171, 0.2126, 0.5234], ["Dy", 0.3804, 0.913, 0.8365], ["O", 0.265, 0.5905, 0.5664], ["Si", 0.0202, 0.2424, 0.905], ["Dy", 0.9553, 0.7347, 0.5254], ["O", 0.5998, 0.5854, 0.6242], ["O", 0.9836, 0.3892, 0.7103], ["Dy", 0.0183, 0.6128, 0.9135], ["O", 0.6078, 0.8202, 0.8868], ["O", 0.2383, 0.3551, 0.6846], ["Dy", 0.5242, 0.4562, 0.9464], ["O", 0.0272, 0.6097, 0.7109], ["O", 0.1309, 0.6391, 0.9698], ["O", 0.6605, 0.5451, 0.8984], ["O", 0.8625, 0.2764, 0.645], ["O", 0.6301, 0.8672, 0.6141], ["O", 0.0638, 0.0519, 0.4972], ["Si", 0.9407, 0.9774, 0.5839], ["O", 0.8644, 0.755, 0.7486], ["Dy", 0.8628, 0.6499, 0.8053], ["O", 0.4767, 0.033, 0.8767], ["Dy", 0.3253, 0.8688, 0.7091], ["O", 0.2475, 0.9054, 0.9553], ["O", 0.7905, 0.068, 0.4861], ["O", 0.6316, 0.2049, 0.4946], ["O", 0.0853, 0.7865, 0.9017], ["O", 0.8783, 0.8282, 0.473], ["O", 0.2879, 0.4748, 0.8178], ["O", 0.9388, 0.9186, 0.7049], ["Dy", 0.2211, 0.7491, 0.5991], ["O", 0.5809, 0.517, 0.5306], ["O", 0.0795, 0.952, 0.5861], ["Dy", 0.0661, 0.8694, 0.8384], ["O", 0.9602, 0.5035, 0.7814], ["O", 0.5903, 0.2746, 0.9486], ["O", 0.3339, 0.912, 0.4778], ["Dy", 0.5893, 0.9639, 0.6659], ["O", 0.9039, 0.0114, 0.6309], ["O", 0.1582, 0.4821, 0.7523], ["O", 0.3254, 0.0615, 0.7931], ["O", 0.0992, 0.5048, 0.6372], ["O", 0.1695, 0.2649, 0.7895], ["O", 0.7749, 0.0922, 0.8538], ["Dy", 0.9778, 0.6491, 0.6454], ["Dy", 0.5707, 0.8357, 0.7555], ["O", 0.0469, 0.6829, 0.5832], ["O", 0.4954, 0.6331, 0.815], ["Dy", 0.8901, 0.1829, 0.8118], ["O", 0.3009, 0.1705, 0.7229], ["O", 0.1253, 0.5209, 0.8757], ["O", 0.9096, 0.2115, 0.9341], ["Dy", 0.5309, 0.9415, 0.9323], ["Dy", 0.519, 0.9103, 0.5637], ["O", 0.4766, 0.4347, 0.8829], ["O", 0.9196, 0.1591, 0.7495], ["O", 0.0765, 0.1172, 0.897], ["Dy", 0.8672, 0.1121, 0.6895], ["O", 0.9127, 0.1017, 0.5627], ["Si", 0.0248, 0.4924, 0.7369], ["Dy", 0.3304, 0.3824, 0.7615], ["Dy", 0.2301, 0.5613, 0.6863], ["Si", 0.333, 0.2573, 0.6831], ["O", 0.4718, 0.0307, 0.6176], ["O", 0.0903, 0.3266, 0.9351], ["O", 0.4193, 0.3795, 0.576], ["O", 0.5709, 0.9817, 0.4979], ["O", 0.2753, 0.9692, 0.6488], ["O", 0.8231, 0.7549, 0.6667], ["Dy", 0.0434, 0.3228, 0.6523], ["O", 0.7016, 0.558, 0.8094], ["O", 0.2407, 0.7154, 0.7268], ["Dy", 0.0839, 0.9652, 0.6572], ["Dy", 0.2913, 0.4402, 0.8853], ["O", 0.7148, 0.9041, 0.7157], ["O", 0.498, 0.8038, 0.6935], ["O", 0.3515, 0.7454, 0.8668], ["Dy", 0.2723, 0.2739, 0.5712], ["Si", 0.395, 0.1082, 0.7541], ["O", 0.9394, 0.88, 0.9708], ["O", 0.9074, 0.3178, 0.4823], ["Dy", 0.2091, 0.9595, 0.5283], ["O", 0.1258, 0.0949, 0.9817], ["O", 0.4523, 0.3052, 0.6979], ["Dy", 0.7305, 0.4339, 0.6344], ["O", 0.6491, 0.45, 0.6939], ["Dy", 0.5168, 0.6686, 0.8814], ["O", 0.8415, 0.5642, 0.6156], ["Dy", 0.7301, 0.7194, 0.6025], ["Si", 0.6692, 0.0756, 0.5092], ["Dy", 0.2696, 0.7429, 0.9273], ["O", 0.6213, 0.9368, 0.8091], ["O", 0.4339, 0.0879, 0.9619], ["O", 0.6205, 0.6523, 0.4716], ["O", 0.6032, 0.6521, 0.7457], ["O", 0.6793, 0.3167, 0.5853], ["Dy", 0.7346, 0.1955, 0.9127], ["O", 0.8501, 0.5157, 0.9451], ["Si", 0.7913, 0.5013, 0.8999], ["Dy", 0.443, 0.5668, 0.5831], ["O", 0.3783, 0.5388, 0.7309], ["Dy", 0.3019, 0.6578, 0.7867], ["O", 0.3463, 0.5622, 0.9367], ["O", 0.0602, 0.1443, 0.6801], ["O", 0.0937, 0.3174, 0.5812], ["O", 0.2887, 0.0896, 0.5748], ["Dy", 0.6137, 0.3138, 0.7323], ["O", 0.3225, 0.1891, 0.6401], ["O", 0.2055, 0.253, 0.5104], ["O", 0.0121, 0.5529, 0.5096], ["Dy", 0.1054, 0.122, 0.7461], ["O", 0.5421, 0.4376, 0.7788], ["O", 0.5884, 0.2312, 0.8682], ["O", 0.1608, 0.9504, 0.7251], ["O", 0.0049, 0.2862, 0.8572], ["Dy", 0.0681, 0.7856, 0.7345], ["O", 0.4629, 0.0123, 0.7283], ["O", 0.6918, 0.1204, 0.6671], ["Dy", 0.7602, 0.1605, 0.6031], ["Dy", 0.7434, 0.9087, 0.8591], ["O", 0.2906, 0.2579, 0.8767], ["O", 0.4245, 0.3779, 0.4812], ["Dy", 0.0998, 0.424, 0.8181], ["O", 0.8758, 0.5735, 0.8705], ["O", 0.3586, 0.6274, 0.6435], ["Dy", 0.6257, 0.3959, 0.8429], ["Si", 0.8299, 0.8304, 0.708], ["O", 0.6104, 0.5918, 0.9811], ["O", 0.2186, 0.9583, 0.8607], ["Dy", 0.5188, 0.6067, 0.6853], ["Dy", 0.102, 0.5131, 0.5669], ["O", 0.0395, 0.0505, 0.8099], ["Dy", 0.5586, 0.3379, 0.5355], ["O", 0.7097, 0.2565, 0.7924]]}, "structure_after_r2scan": {"lattice_angstrom": [[11.81, 0.0, 0.0], [0.0, 11.81, 0.0], [0.0, 0.0, 32.946]], "sites_fractional": [["In", 0.9424, 0.9848, 0.4569], ["In", 0.2826, 0.286, 0.4556], ["In", 0.9731, 0.4688, 0.4562], ["In", 0.2265, 0.7789, 0.4537], ["In", 0.4646, 0.9739, 0.4453], ["In", 0.7643, 0.2358, 0.451], ["In", 0.501, 0.5065, 0.448], ["In", 0.746, 0.7503, 0.4402], ["P", 0.1275, 0.3784, 0.4095], ["P", 0.3685, 0.1327, 0.4068], ["P", 0.1033, 0.8855, 0.4043], ["P", 0.3605, 0.6355, 0.4106], ["P", 0.6325, 0.3748, 0.4073], ["P", 0.8766, 0.1215, 0.4004], ["P", 0.615, 0.8772, 0.4007], ["P", 0.8753, 0.6093, 0.4049], ["In", 0.0066, 0.2523, 0.3602], ["In", 0.2431, 0.9992, 0.3609], ["In", 0.9992, 0.7457, 0.3603], ["In", 0.2477, 0.503, 0.3613], ["In", 0.5023, 0.2507, 0.3612], ["In", 0.7479, 0.0004, 0.3574], ["In", 0.492, 0.7438, 0.3592], ["In", 0.7477, 0.4957, 0.3585], ["P", 0.125, 0.125, 0.3137], ["P", 0.375, 0.375, 0.3137], ["P", 0.125, 0.625, 0.3137], ["P", 0.375, 0.875, 0.3137], ["P", 0.625, 0.125, 0.3137], ["P", 0.875, 0.375, 0.3137], ["P", 0.625, 0.625, 0.3137], ["P", 0.875, 0.875, 0.3137], ["In", 0.0, 0.0, 0.2688], ["In", 0.25, 0.25, 0.2688], ["In", 0.0, 0.5, 0.2688], ["In", 0.25, 0.75, 0.2688], ["In", 0.5, 0.0, 0.2688], ["In", 0.75, 0.25, 0.2688], ["In", 0.5, 0.5, 0.2688], ["In", 0.75, 0.75, 0.2688], ["P", 0.125, 0.375, 0.224], ["P", 0.375, 0.125, 0.224], ["P", 0.125, 0.875, 0.224], ["P", 0.375, 0.625, 0.224], ["P", 0.625, 0.375, 0.224], ["P", 0.875, 0.125, 0.224], ["P", 0.625, 0.875, 0.224], ["P", 0.875, 0.625, 0.224], ["In", 0.0, 0.25, 0.1792], ["In", 0.25, 0.0, 0.1792], ["In", 0.0, 0.75, 0.1792], ["In", 0.25, 0.5, 0.1792], ["In", 0.5, 0.25, 0.1792], ["In", 0.75, 0.0, 0.1792], ["In", 0.5, 0.75, 0.1792], ["In", 0.75, 0.5, 0.1792], ["P", 0.125, 0.125, 0.1344], ["P", 0.375, 0.375, 0.1344], ["P", 0.125, 0.625, 0.1344], ["P", 0.375, 0.875, 0.1344], ["P", 0.625, 0.125, 0.1344], ["P", 0.875, 0.375, 0.1344], ["P", 0.625, 0.625, 0.1344], ["P", 0.875, 0.875, 0.1344], ["In", 0.0004, 0.0016, 0.0871], ["In", 0.2422, 0.2582, 0.0899], ["In", 0.0018, 0.4982, 0.0885], ["In", 0.2505, 0.7488, 0.0904], ["In", 0.5098, 0.9916, 0.0897], ["In", 0.7536, 0.2455, 0.0865], ["In", 0.5047, 0.4944, 0.0883], ["In", 0.7492, 0.7524, 0.089], ["P", 0.1251, 0.38, 0.039], ["P", 0.3774, 0.1257, 0.0529], ["P", 0.1457, 0.887, 0.0464], ["P", 0.3683, 0.6165, 0.0448], ["P", 0.6304, 0.3725, 0.0404], ["P", 0.8804, 0.1265, 0.037], ["P", 0.6332, 0.8748, 0.0365], ["P", 0.8834, 0.6345, 0.044], ["In", 0.0284, 0.2404, 0.9898], ["In", 0.2736, 0.0263, 0.9972], ["In", 0.0241, 0.7588, 0.005], ["In", 0.2562, 0.4987, 0.9915], ["In", 0.4821, 0.2358, 0.0005], ["In", 0.7916, 0.9723, 0.9899], ["In", 0.5074, 0.7237, 0.0023], ["In", 0.7506, 0.5226, 0.0004], ["O", 0.7564, 0.665, 0.5337], ["Si", 0.6281, 0.6405, 0.5193], ["O", 0.3266, 0.8591, 0.5687], ["O", 0.6485, 0.0669, 0.5571], ["Dy", 0.1703, 0.1387, 0.8401], ["Dy", 0.5897, 0.1196, 0.8158], ["Dy", 0.0797, 0.968, 0.9318], ["O", 0.7627, 0.3691, 0.8819], ["Dy", 0.428, 0.2043, 0.9045], ["Si", 0.3283, 0.0555, 0.6185], ["O", 0.5471, 0.7196, 0.5484], ["O", 0.8671, 0.8099, 0.8382], ["O", 0.4438, 0.775, 0.9453], ["O", 0.3776, 0.825, 0.7765], ["O", 0.1054, 0.7448, 0.7966], ["O", 0.1243, 0.7954, 0.5058], ["O", 0.4596, 0.207, 0.7725], ["O", 0.1102, 0.7776, 0.6594], ["O", 0.3704, 0.3577, 0.9717], ["Si", 0.5645, 0.5717, 0.7841], ["O", 0.6971, 0.0088, 0.9345], ["O", 0.8681, 0.8627, 0.5678], ["Dy", 0.0124, 0.2139, 0.523], ["Dy", 0.3595, 0.9143, 0.8363], ["O", 0.2584, 0.5892, 0.5654], ["Si", 0.0062, 0.2463, 0.9038], ["Dy", 0.9504, 0.7338, 0.5248], ["O", 0.5895, 0.5859, 0.6232], ["O", 0.9734, 0.3915, 0.7088], ["Dy", 0.0015, 0.6167, 0.9121], ["O", 0.5886, 0.8228, 0.8837], ["O", 0.2268, 0.3543, 0.6832], ["Dy", 0.5137, 0.4538, 0.9453], ["O", 0.0187, 0.6101, 0.7091], ["O", 0.1204, 0.6404, 0.9671], ["O", 0.6436, 0.5422, 0.8941], ["O", 0.8522, 0.2769, 0.644], ["O", 0.6182, 0.8649, 0.6122], ["O", 0.061, 0.0545, 0.4962], ["Si", 0.9315, 0.9775, 0.5823], ["O", 0.8531, 0.7539, 0.7462], ["Dy", 0.8446, 0.6499, 0.8035], ["O", 0.4605, 0.0338, 0.8746], ["Dy", 0.312, 0.8694, 0.7095], ["O", 0.2433, 0.9065, 0.9518], ["O", 0.7811, 0.0649, 0.4849], ["O", 0.6217, 0.2022, 0.4926], ["O", 0.0721, 0.7873, 0.8996], ["O", 0.8764, 0.8271, 0.4716], ["O", 0.2724, 0.4738, 0.8179], ["O", 0.9256, 0.9208, 0.7033], ["Dy", 0.2183, 0.7441, 0.6015], ["O", 0.5733, 0.5148, 0.5275], ["O", 0.07, 0.9526, 0.5847], ["Dy", 0.0468, 0.8708, 0.837], ["O", 0.9477, 0.5074, 0.7797], ["O", 0.5804, 0.2741, 0.9469], ["O", 0.328, 0.9104, 0.4773], ["Dy", 0.5773, 0.9608, 0.6637], ["O", 0.8942, 0.0121, 0.6291], ["O", 0.1466, 0.4838, 0.7518], ["O", 0.303, 0.0601, 0.7918], ["O", 0.09, 0.5053, 0.6358], ["O", 0.1519, 0.2673, 0.7881], ["O", 0.762, 0.0937, 0.8516], ["Dy", 0.9686, 0.6493, 0.6437], ["Dy", 0.5568, 0.8381, 0.7549], ["O", 0.0428, 0.683, 0.5827], ["O", 0.4789, 0.6303, 0.8163], ["Dy", 0.8758, 0.1862, 0.8105], ["O", 0.2848, 0.1691, 0.722], ["O", 0.1116, 0.5269, 0.8748], ["O", 0.8956, 0.2206, 0.933], ["Dy", 0.5167, 0.9425, 0.9301], ["Dy", 0.508, 0.9079, 0.5622], ["O", 0.4594, 0.4171, 0.8833], ["O", 0.9041, 0.1599, 0.7482], ["O", 0.0565, 0.1195, 0.8949], ["Dy", 0.8552, 0.1118, 0.6879], ["O", 0.9035, 0.1012, 0.5606], ["Si", 0.0137, 0.4943, 0.7358], ["Dy", 0.3155, 0.382, 0.762], ["Dy", 0.218, 0.5603, 0.6863], ["Si", 0.3198, 0.255, 0.6827], ["O", 0.4602, 0.0278, 0.616], ["O", 0.0826, 0.3275, 0.9329], ["O", 0.4118, 0.3797, 0.5743], ["O", 0.5633, 0.9779, 0.4973], ["O", 0.2638, 0.9661, 0.6475], ["O", 0.8133, 0.757, 0.6645], ["Dy", 0.0329, 0.3224, 0.6514], ["O", 0.6865, 0.556, 0.8068], ["O", 0.2292, 0.7145, 0.7265], ["Dy", 0.0724, 0.9652, 0.6562], ["Dy", 0.2741, 0.4375, 0.8855], ["O", 0.7013, 0.9019, 0.7138], ["O", 0.4841, 0.805, 0.6923], ["O", 0.3331, 0.7458, 0.8651], ["Dy", 0.2641, 0.2732, 0.5714], ["Si", 0.3772, 0.1084, 0.7541], ["O", 0.9342, 0.8833, 0.9681], ["O", 0.9026, 0.3163, 0.4814], ["Dy", 0.201, 0.9543, 0.5282], ["O", 0.1215, 0.0965, 0.9783], ["O", 0.4408, 0.2994, 0.6968], ["Dy", 0.7192, 0.4342, 0.6341], ["O", 0.634, 0.4529, 0.6931], ["Dy", 0.4986, 0.6713, 0.883], ["O", 0.8308, 0.5633, 0.6148], ["Dy", 0.7205, 0.7179, 0.6012], ["Si", 0.6604, 0.0737, 0.5083], ["Dy", 0.2545, 0.7396, 0.9261], ["O", 0.6159, 0.9373, 0.8073], ["O", 0.4248, 0.0903, 0.9597], ["O", 0.6146, 0.6527, 0.4699], ["O", 0.5814, 0.6537, 0.7457], ["O", 0.671, 0.3191, 0.5845], ["Dy", 0.7227, 0.1941, 0.9109], ["O", 0.8337, 0.5192, 0.9421], ["Si", 0.7763, 0.5006, 0.897], ["Dy", 0.436, 0.5656, 0.5814], ["O", 0.3657, 0.5346, 0.7287], ["Dy", 0.2868, 0.6598, 0.7875], ["O", 0.3388, 0.5608, 0.9345], ["O", 0.047, 0.1447, 0.6791], ["O", 0.086, 0.3162, 0.5808], ["O", 0.2788, 0.0882, 0.5736], ["Dy", 0.5969, 0.3189, 0.7324], ["O", 0.3111, 0.1862, 0.6395], ["O", 0.1998, 0.2582, 0.5103], ["O", 0.0042, 0.552, 0.5094], ["Dy", 0.0897, 0.122, 0.7456], ["O", 0.5226, 0.4379, 0.7785], ["O", 0.5784, 0.227, 0.8668], ["O", 0.1462, 0.9508, 0.7238], ["O", 0.9925, 0.2898, 0.8558], ["Dy", 0.0557, 0.7861, 0.7333], ["O", 0.448, 0.0124, 0.7292], ["O", 0.6822, 0.115, 0.663], ["Dy", 0.7521, 0.161, 0.6018], ["Dy", 0.7299, 0.9111, 0.8591], ["O", 0.274, 0.2562, 0.8755], ["O", 0.4193, 0.3762, 0.4798], ["Dy", 0.0849, 0.428, 0.8175], ["O", 0.8621, 0.5716, 0.8676], ["O", 0.3459, 0.6283, 0.6421], ["Dy", 0.608, 0.3945, 0.8422], ["Si", 0.8179, 0.8311, 0.7063], ["O", 0.6026, 0.5938, 0.9773], ["O", 0.1976, 0.9613, 0.8612], ["Dy", 0.5044, 0.6094, 0.6844], ["Dy", 0.096, 0.5126, 0.5663], ["O", 0.022, 0.0518, 0.8082], ["Dy", 0.5517, 0.3356, 0.5347], ["O", 0.6936, 0.2578, 0.7909]]}, "definitions": "The barrier for holes is the channel's valence edge less the insulator's, and that for electrons is the insulator's conduction edge less the channel's. By our own rule, the glass's valence edge passes over one filled level for every 20 anions, which in oxides usually puts it 0.2 to 0.7 eV under the highest, and with nitrogen can put it further. Its conduction edge passes over up to as many empty levels that are spread over fewer than ten atoms.", "run_times": ["r²SCAN and HSE06 on the channel's crystal in our DFT code (8 atoms): 28 s on 16 vCPUs (AMD EPYC).", "melt, quench and vibrations of the glass with PET-MAD, 6 runs (104 atoms): 2,718 to 3,386 s each on 4 vCPUs (AMD EPYC).", "r²SCAN relaxation of the glass in our DFT code, 6 runs (104 atoms): 102 to 587 s each on 16 vCPUs (AMD EPYC, Intel Xeon).", "levels of the glass in our DFT code, once with HSE06 and twice with dielectric-dependent PBE0, 6 runs (104 atoms): 257 to 673 s each on 16 vCPUs (AMD EPYC, Intel Xeon).", "melt and quench of the insulator on the channel with PET-MAD, 10 runs (243 atoms): 909 to 1,371 s each on 16 vCPUs (AMD EPYC, Intel Xeon).", "r²SCAN relaxation of the stack in our DFT code, 10 runs (243 atoms): 251 to 944 s each on 16 vCPUs (AMD EPYC, Intel Xeon)."]}